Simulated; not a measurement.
{"formula": "Bi2AlS4Cl", "space_group": "C2/m", "property": "Bader charges", "method": {"name": "r²SCAN+rVV10, with Bader's analysis of the density", "program": "our DFT code", "known_error": "In our tests on over 100 crystals, our DFT code's and VASP's mean charges of an element differed by 0.01 e in the median, and by about 0.3 e at most, in perchlorates, where our DFT code's match a calculation with all the electrons."}, "notes": ["Sites are numbered by element in the order of the structure's list, and are given only where an element's atoms differ by 0.05 e or more.", "A Bader charge is not an oxidation state: in a salt it's usually smaller, and in an alloy it also counts how the atoms share the space.", "Our own script averages the atoms' charges, and gives any maximum of the density on a bond between two like atoms of a non-metal or metalloid to those atoms.", "The values leave out spin–orbit coupling.", "The remaining notes are on the crystal's structure and ground state.", "Without spin–orbit coupling, the gap in r²SCAN+rVV10 of a compound of Pb, Bi or Po can be far wider than the real one, as it is in PbTe and Bi₂Te₃.", "With spin–orbit coupling a gap in r²SCAN+rVV10 is usually too narrow, so it needn't be nearer the real one than the gap without."], "values": {"mean_charges_e": {"Bi": 1.42, "Al": 2.34, "S": -1.12, "Cl": -0.7}, "charges_of_unlike_sites_e": {"S1": -1.01, "S2": -1.23}, "mean_basin_volumes_Å3": {"Bi": 21.4, "Al": 5.0, "S": 26.0, "Cl": 26.8}}, "structure": {"cell": {"a": 12.04, "b": 3.769, "c": 8.849, "beta": 117.28}, "sites": [["Bi", "4i", 0.2042, 0, 0.7397], ["Al", "2a", 0, 0, 0], ["S", "4i", 0.153, 0, 0.2928], ["S", "4i", 0.3883, 0, 0.0568], ["Cl", "2d", 0, 0.5, 0.5]], "relaxed_in": "r²SCAN+rVV10", "starting_structure": "a calculated one, made by putting other elements into a structure from the Materials Project or the Crystallography Open Database and relaxing it with the learned potential PET-OMat"}, "ground_state": {"method": "r²SCAN+rVV10", "program": "our DFT code", "energy_above_hull_meV_per_atom": 11, "magnetic_order": "none"}, "run_times": {"this_property": ["Our DFT code, r²SCAN+rVV10 single point with Bader charges (8 atoms, 240 k-points): 40 s on 4 vCPUs (Intel Xeon)."]}}